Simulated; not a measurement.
{"formula": "NaLiMnO3", "space_group": "C2/m", "property": "orbital make-up of the electronic states", "method": {"name": "r²SCAN+U (U = 1.7 eV on Mn), with Löwdin's projections of the states", "program": "our DFT code", "known_error": "In our tests on eleven compounds of Cr to Ni, VASP's U, which acts on other orbitals than our DFT code's, gave the d states 1 to 9 points more of the valence edge, in one made the lowest empty state another band's, and moved the d states' centre up by up to 0.4 eV and the anion's p down by up to 0.6 in the five where those were compared, while another choice of orbitals often changes a share by 10 to 60% of itself."}, "notes": ["Our DFT code projects the states on free atoms' orbitals, made orthogonal by Löwdin's method, and our own script averages over energy, so counts and shares are approximate.", "A shell's centre is the mean energy of the middle 80% of its filled states, over all its element's atoms, and its marks are the means around their 10% and 90% points. Its count includes its share of the bonds, so a formally empty shell has one too.", "What a shell has below the lowest energy that is counted, as in the 2s bands of N, O and F, is left out, so its count can be short.", "Energies are from the valence-band top, and states are counted down to −12 eV. A shell may have gaps between its marks, so its centre is a mean and needn't be a level. Weight in a distant band can pull a mark far out, and the centre too.", "The U lowers the filled states of the shell that it acts on and raises the empty ones, so these figures depend on its size.", "The shares of the highest filled and the lowest empty state are means over any states that are degenerate with them. Those within 0.3 eV can differ, since a flatter band nearby can outweigh that state.", "The rest of the states lies in shells that aren't named, such as most elements' outer s, or in no orbital, as between the atoms. Most metals' empty p shells aren't projected on, so their neighbours' counts and shares take in part of that weight.", "The remaining notes are on the crystal's structure and ground state.", "In our tests on oxides, the gap in r²SCAN with a U missed measured ones by 0.5 eV on average, and was about as often too wide as too narrow.", "r²SCAN+U can choose the wrong magnetic order, or give one to a crystal that really has none."], "structure": {"cell": {"a": 5.138, "b": 8.85, "c": 5.411, "beta": 113.06}, "sites": [["Na", "2a", 0, 0, 0], ["Na", "2d", 0, 0.5, 0.5], ["Li", "4g", 0, 0.3366, 0], ["Mn", "4h", 0, 0.1672, 0.5], ["O", "4i", 0.2169, 0, 0.7173], ["O", "8j", 0.2237, 0.1927, 0.2844]], "relaxed_in": "r²SCAN+U (U = 1.7 eV on Mn)", "starting_structure": "a calculated one from the Open Quantum Materials Database"}, "values": {"filled_shells": {"Mn 3d": {"electrons_per_atom": 4.8, "centre_eV": -3.4, "lower_mark_eV": -5.0, "upper_mark_eV": -0.9}, "O 2p": {"electrons_per_atom": 5.1, "centre_eV": -2.13, "lower_mark_eV": -4.4, "upper_mark_eV": -0.4}}, "shares_within_0.3_eV_of_the_valence_band_top_percent": {"O 2p": 84, "Mn 3d": 14, "the rest": 2}, "shares_within_0.3_eV_of_the_conduction_band_bottom_percent": {"Mn 3d": 56, "O 2p": 37, "the rest": 7}, "shares_of_the_highest_filled_state_percent": {"O 2p": 79, "Mn 3d": 19, "the rest": 2}, "shares_of_the_lowest_empty_state_percent": {"Mn 3d": 56, "O 2p": 35, "the rest": 9}}, "ground_state": {"method": "r²SCAN+U", "program": "our DFT code", "energy_above_hull_meV_per_atom": 58, "magnetic_order": "antiferromagnetic"}, "run_times": {"this_property": ["Our DFT code, r²SCAN+U single point with density of states (24 atoms, 108 k-points, 1,014-point k-mesh for the density of states, spin-polarised): 2.5 min on 16 vCPUs (Intel Xeon)."]}}